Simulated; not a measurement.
{"series": "Core levels after adsorption of compounds of W on bare TiN(100)", "what_changes": "the ligands", "about": "These values are gathered from the members' own records, and the series may have further members that aren't given here. A pair of members is compared in the methods that have both. The methods disagree on it if two put it in opposite orders, each by more than any stated margin, and it's otherwise too close to tell if one is within that margin. Signs are counted likewise. A percentage is null where the mean size is within the margin. Agreement between methods doesn't show that they're right.", "quantities": [{"quantity": "W 4f7/2 binding energy from the Fermi level, in eV", "methods_and_checks": ["Plane-wave PAW DFT in VASP 6.6.1, as the difference of total energies with and without a core hole, corrected on a surface for the hole's periodic images. Each functional takes the same structure, which r²SCAN+rVV10 in our DFT code relaxed, mostly from a learned potential's proposal. Each element's binding energies are tied to one measured line, so the functionals' agreement on their size shows little, and it's their changes between members that test them. The runs have a frozen core, and on our test molecules r²SCAN's 2p shifts of Al, Si, P and S were on average 6 to 7% larger than all-electron PySCF's, by up to 0.6 eV, and some metals' were off by as large a share or more. A small shift whose initial- and final-state parts nearly cancel can be off by a larger one. A member with unlike atoms of an element gives the sort that its note names. Unless the quantity names an element, that atom can be of another element from one member to the next, as the one that binds comes first. Outside metals each face has its own zero, its vacuum level, so a change of binding energy between faces includes that of their potentials, and spectra wouldn't show it as it stands. Members can differ in their site and coverage, and their own records have the known errors."], "members": [{"member": "WOCl4", "note": "4f7/2 of W in WOCl4, bonded to O and 4 Cl, and to N of the surface; its sort is unchecked against measurements", "r²SCAN": 32.98, "RPBE": 32.9, "PBEsol": 32.89}, {"member": "WCl5", "note": "4f7/2 of W in WCl5, bonded to 5 Cl, and to N of the surface; its own record has a doubt; its sort is unchecked against measurements", "r²SCAN": 32.18, "RPBE": 32.11, "PBEsol": 32.1}, {"member": "WF6", "note": "4f7/2 of W in WF6, bonded to 6 F, and to N of the surface; its sort is unchecked against measurements", "r²SCAN": 33.74, "RPBE": 33.7, "PBEsol": 33.69}, {"member": "W(CO)6", "note": "4f7/2 of W in W(CO)6, bonded to 6 C; its sort is unchecked against measurements", "r²SCAN": 32.03, "RPBE": 31.94, "PBEsol": 31.88}], "agreement": {"margin": 0.1, "all methods": {"on_each_member's_sign": {"agree": 4, "disagree": 0}, "on_each_pair's_order": {"agree": 6, "disagree": 0}}, "RPBE against r²SCAN": {"on_each_member's_sign": {"agree": 4, "disagree": 0}, "on_each_pair's_order": {"agree": 6, "disagree": 0}, "mean_difference": -0.07, "mean_absolute_difference_as_percent_of_the_mean_size": 0.2, "mean_absolute_difference_in_changes_between_members_as_percent_of_their_mean_size": 2.7}, "PBEsol against r²SCAN": {"on_each_member's_sign": {"agree": 4, "disagree": 0}, "on_each_pair's_order": {"agree": 6, "disagree": 0}, "mean_difference": -0.0925, "mean_absolute_difference_as_percent_of_the_mean_size": 0.3, "mean_absolute_difference_in_changes_between_members_as_percent_of_their_mean_size": 5.2}}}, {"quantity": "shift of the named atom's line from the free molecule's, in eV", "methods_and_checks": ["Plane-wave PAW DFT in VASP 6.6.1, as the difference of total energies with and without a core hole, corrected on a surface for the hole's periodic images. Each functional takes the same structure, which r²SCAN+rVV10 in our DFT code relaxed, mostly from a learned potential's proposal. Each element's binding energies are tied to one measured line, so the functionals' agreement on their size shows little, and it's their changes between members that test them. The runs have a frozen core, and on our test molecules r²SCAN's 2p shifts of Al, Si, P and S were on average 6 to 7% larger than all-electron PySCF's, by up to 0.6 eV, and some metals' were off by as large a share or more. A small shift whose initial- and final-state parts nearly cancel can be off by a larger one. A member with unlike atoms of an element gives the sort that its note names. Unless the quantity names an element, that atom can be of another element from one member to the next, as the one that binds comes first. Outside metals each face has its own zero, its vacuum level, so a change of binding energy between faces includes that of their potentials, and spectra wouldn't show it as it stands. Members can differ in their site and coverage, and their own records have the known errors."], "members": [{"member": "WOCl4", "note": "4f7/2 of W in WOCl4, bonded to O and 4 Cl, and to N of the surface; counted from free WOCl4's W bonded to O and 4 Cl; its sort is unchecked against measurements", "r²SCAN": -7.2, "RPBE": -6.89, "PBEsol": -6.62}, {"member": "WF6", "note": "4f7/2 of W in WF6, bonded to 6 F, and to N of the surface; counted from free WF6's W bonded to 6 F; its sort is unchecked against measurements", "r²SCAN": -9.42, "RPBE": -8.85, "PBEsol": -8.58}], "agreement": {"margin": 0.1, "all methods": {"on_each_member's_sign": {"agree": 2, "disagree": 0}, "on_each_pair's_order": {"agree": 1, "disagree": 0}}, "RPBE against r²SCAN": {"on_each_member's_sign": {"agree": 2, "disagree": 0}, "on_each_pair's_order": {"agree": 1, "disagree": 0}, "mean_difference": 0.44, "mean_absolute_difference_as_percent_of_the_mean_size": 5.3, "mean_absolute_difference_in_changes_between_members_as_percent_of_their_mean_size": 11.7}, "PBEsol against r²SCAN": {"on_each_member's_sign": {"agree": 2, "disagree": 0}, "on_each_pair's_order": {"agree": 1, "disagree": 0}, "mean_difference": 0.71, "mean_absolute_difference_as_percent_of_the_mean_size": 8.5, "mean_absolute_difference_in_changes_between_members_as_percent_of_their_mean_size": 11.7}}}, {"quantity": "Cl 2p3/2 binding energy from the Fermi level, in eV", "methods_and_checks": ["Plane-wave PAW DFT in VASP 6.6.1, as the difference of total energies with and without a core hole, corrected on a surface for the hole's periodic images. Each functional takes the same structure, which r²SCAN+rVV10 in our DFT code relaxed, mostly from a learned potential's proposal. Each element's binding energies are tied to one measured line, so the functionals' agreement on their size shows little, and it's their changes between members that test them. The runs have a frozen core, and on our test molecules r²SCAN's 2p shifts of Al, Si, P and S were on average 6 to 7% larger than all-electron PySCF's, by up to 0.6 eV, and some metals' were off by as large a share or more. A small shift whose initial- and final-state parts nearly cancel can be off by a larger one. A member with unlike atoms of an element gives the sort that its note names. Unless the quantity names an element, that atom can be of another element from one member to the next, as the one that binds comes first. Outside metals each face has its own zero, its vacuum level, so a change of binding energy between faces includes that of their potentials, and spectra wouldn't show it as it stands. Members can differ in their site and coverage, and their own records have the known errors."], "members": [{"member": "WOCl4", "note": "2p3/2 of Cl in WOCl4, bonded to W, and to Ti of the surface; the mean of 1 at 198.81 and 2 at 199.33 in r²SCAN; its sort is unchecked against measurements", "r²SCAN": 199.16, "RPBE": 199.15, "PBEsol": 199.16}, {"member": "WCl5", "note": "2p3/2 of Cl in WCl5, bonded to W, and to Ti of the surface; its sort is unchecked against measurements", "r²SCAN": 199.13, "RPBE": 199.1, "PBEsol": 199.09}], "agreement": {"margin": 0.1, "all methods": {"on_each_member's_sign": {"agree": 2, "disagree": 0}, "on_each_pair's_order": {"agree": 0, "disagree": 0, "too_close_to_tell": 1}}, "RPBE against r²SCAN": {"on_each_member's_sign": {"agree": 2, "disagree": 0}, "on_each_pair's_order": {"agree": 0, "disagree": 0, "too_close_to_tell": 1}, "mean_difference": -0.02, "mean_absolute_difference_as_percent_of_the_mean_size": 0.0, "mean_absolute_difference_in_changes_between_members_as_percent_of_their_mean_size": null}, "PBEsol against r²SCAN": {"on_each_member's_sign": {"agree": 2, "disagree": 0}, "on_each_pair's_order": {"agree": 0, "disagree": 0, "too_close_to_tell": 1}, "mean_difference": -0.02, "mean_absolute_difference_as_percent_of_the_mean_size": 0.0, "mean_absolute_difference_in_changes_between_members_as_percent_of_their_mean_size": null}}}, {"quantity": "O 1s binding energy from the Fermi level, in eV", "methods_and_checks": ["Plane-wave PAW DFT in VASP 6.6.1, as the difference of total energies with and without a core hole, corrected on a surface for the hole's periodic images. Each functional takes the same structure, which r²SCAN+rVV10 in our DFT code relaxed, mostly from a learned potential's proposal. Each element's binding energies are tied to one measured line, so the functionals' agreement on their size shows little, and it's their changes between members that test them. The runs have a frozen core, and on our test molecules r²SCAN's 2p shifts of Al, Si, P and S were on average 6 to 7% larger than all-electron PySCF's, by up to 0.6 eV, and some metals' were off by as large a share or more. A small shift whose initial- and final-state parts nearly cancel can be off by a larger one. A member with unlike atoms of an element gives the sort that its note names. Unless the quantity names an element, that atom can be of another element from one member to the next, as the one that binds comes first. Outside metals each face has its own zero, its vacuum level, so a change of binding energy between faces includes that of their potentials, and spectra wouldn't show it as it stands. Members can differ in their site and coverage, and their own records have the known errors."], "members": [{"member": "WOCl4", "note": "1s of O in WOCl4, bonded to W, and to Ti of the surface; its sort is unchecked against measurements", "r²SCAN": 530.18, "RPBE": 530.17, "PBEsol": 530.33}, {"member": "W(CO)6", "note": "1s of O in W(CO)6, bonded to C, and to Ti of the surface; the mean of 1 at 531.76 and 3 at 533.34 in r²SCAN; its sort is unchecked against measurements", "r²SCAN": 532.95, "RPBE": 532.78, "PBEsol": 532.91}], "agreement": {"margin": 0.1, "all methods": {"on_each_member's_sign": {"agree": 2, "disagree": 0}, "on_each_pair's_order": {"agree": 1, "disagree": 0}}, "RPBE against r²SCAN": {"on_each_member's_sign": {"agree": 2, "disagree": 0}, "on_each_pair's_order": {"agree": 1, "disagree": 0}, "mean_difference": -0.09, "mean_absolute_difference_as_percent_of_the_mean_size": 0.0, "mean_absolute_difference_in_changes_between_members_as_percent_of_their_mean_size": 5.8}, "PBEsol against r²SCAN": {"on_each_member's_sign": {"agree": 2, "disagree": 0}, "on_each_pair's_order": {"agree": 1, "disagree": 0}, "mean_difference": 0.055, "mean_absolute_difference_as_percent_of_the_mean_size": 0.0, "mean_absolute_difference_in_changes_between_members_as_percent_of_their_mean_size": 6.9}}}, {"quantity": "shift from the substrate's own line, of a surface atom that the species has changed, in eV", "methods_and_checks": ["Plane-wave PAW DFT in VASP 6.6.1, as the difference of total energies with and without a core hole, corrected on a surface for the hole's periodic images. Each functional takes the same structure, which r²SCAN+rVV10 in our DFT code relaxed, mostly from a learned potential's proposal. Each element's binding energies are tied to one measured line, so the functionals' agreement on their size shows little, and it's their changes between members that test them. The runs have a frozen core, and on our test molecules r²SCAN's 2p shifts of Al, Si, P and S were on average 6 to 7% larger than all-electron PySCF's, by up to 0.6 eV, and some metals' were off by as large a share or more. A small shift whose initial- and final-state parts nearly cancel can be off by a larger one. A member with unlike atoms of an element gives the sort that its note names. Unless the quantity names an element, that atom can be of another element from one member to the next, as the one that binds comes first. Outside metals each face has its own zero, its vacuum level, so a change of binding energy between faces includes that of their potentials, and spectra wouldn't show it as it stands. Members can differ in their site and coverage, and their own records have the known errors."], "members": [{"note": "2p3/2 of surface Ti bonded to 5 N, and to O of the species; its sort is unchecked against measurements", "r²SCAN": 0.28, "RPBE": 0.23, "PBEsol": 0.22}, {"note": "2p3/2 of surface Ti bonded to 5 N, and to Cl of the species; its own record has a doubt; its sort is unchecked against measurements"}, {"note": "2p3/2 of surface Ti bonded to 5 N, and to F of the species; the mean of 2 at 0.13 and 2 at 0.37 in r²SCAN; its sort is unchecked against measurements", "r²SCAN": 0.25, "RPBE": 0.2, "PBEsol": 0.19}, {"note": "2p3/2 of surface Ti bonded to 5 N, and to O of the species; its sort is unchecked against measurements", "r²SCAN": 0.22, "RPBE": 0.17, "PBEsol": 0.17}]}]}